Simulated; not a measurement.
{"formula": "MgTi2O2(PO4)2", "space_group": "P2_1/c", "property": "point defect", "of": {"defect": "Ti vacancy"}, "method": {"name": "r²SCAN supercell at one k-point, searched from several starting structures in PBEsol, corrected for its size, and set against HSE06's band edges", "program": "VASP 6.6.1, with our DFT code for the band edges and the permittivity, and pydefect 0.10.1 for the correction", "known_error": "This sort of defect wasn't checked systematically, but donors' levels deeper than 0.1 eV were 0.4 eV from measured ones on average, and anion vacancies' 0.6 eV; formation energies were 0.5 eV off for Schottky and Frenkel pairs, nearly all in halides, and a like calculation of neutral oxygen vacancies was 0.8 eV off."}, "notes": ["Charges from +4 to −4 were calculated, in a supercell of 90 atoms whose images lie 10.4 Å apart. There, at one mean-value k-point, away from Γ, VASP relaxed 90 defect structures with PBEsol, and then, with r²SCAN, the best at each charge that the defect held. A relaxation stops, often at its first step in the second functional, once it is predicted to gain under 4 meV more in the first or 8 meV in the second, and that gain is counted. One that runs out of steps may have up to 50 meV left. The size correction (after Kumagai and Oba) uses a static permittivity of 8.9 to 14.2 by axis.", "The remaining notes are on the crystal's structure and ground state.", "In a wide-gap oxide of Ti, V, Nb, Ta, Mo or W, the gap in r²SCAN is typically 0 to 15% below the measured edge of absorption, by our tests."], "caution": "Some of these results are doubtful; see the notes after them.", "structure": {"cell": {"a": 7.36, "b": 7.404, "c": 7.323, "beta": 119.47}, "sites": [["Mg", "2a", 0, 0, 0], ["Ti", "4e", 0.2665, 0.2225, 0.793], ["P", "4e", 0.2444, 0.6216, 0.9947], ["O", "4e", 0.0593, 0.7481, 0.4134], ["O", "4e", 0.2139, 0.0034, 0.3136], ["O", "4e", 0.2313, 0.1607, 1.0015], ["O", "4e", 0.2592, 0.5083, 0.1768], ["O", "4e", 0.443, 0.7336, 0.0716]], "relaxed_in": "r²SCAN", "starting_structure": "a calculated one from the Materials Project"}, "values": {"host_band_gap_eV": 5.07, "stable_charges": null, "transition_levels": [{"charges": "+3/+2", "above_valence_band_eV": null, "below_conduction_band_eV": null}, {"charges": "+2/+1", "above_valence_band_eV": null, "below_conduction_band_eV": null}, {"charges": "+1/0", "above_valence_band_eV": null, "below_conduction_band_eV": null}, {"charges": "0/-1", "above_valence_band_eV": null, "below_conduction_band_eV": null}, {"charges": "-1/-2", "above_valence_band_eV": 2.52, "below_conduction_band_eV": 2.54}, {"charges": "-2/-4", "above_valence_band_eV": 2.93, "below_conduction_band_eV": 2.13}], "formation_energy_with_fermi_level_at_valence_band_top_eV": {"+4": 3.18, "+3": 2.88, "+2": null, "+1": 4.88, "0": null, "-1": 9.1, "-2": 11.62, "-3": 14.84, "-4": 17.48}, "formation_energy_with_fermi_level_in_mid_gap_eV": null, "growth_for_these_energies": {"favours_the_defect": "most", "chemical_potentials_from_elements_at_0_K_eV": {"Ti": -7.92}, "in_equilibrium_with": ["O₂ gas at 1000 K and 1 bar", "solid Mg₂P₂O₇ from the Materials Project", "solid MgTi₄(PO₄)₆ from the Materials Project"]}, "opposite_growth": {"chemical_potentials_from_elements_at_0_K_eV": {"Ti": -3.03}, "in_equilibrium_with": ["elemental P", "solid TiO₂ from the Materials Project", "solid Mg₃(PO₄)₂ from the Materials Project"], "adds_to_formation_energy_eV": 4.89}, "unpaired_electrons": {"+3": 1, "+2": 0, "+1": 1, "0": 0, "-1": 1, "-2": 0, "-4": 0}, "capture_of_a_carrier": {"charge_before": -1, "captures": "electron", "zero_phonon_line_eV": 2.54, "relaxation_energy_eV": 2.5, "mean_phonon_energy_meV": null, "huang_rhys_factor": null, "classical_barrier_to_nonradiative_capture_eV": null, "emission_peak_if_radiative_eV": null, "emission_width_at_300_K_eV": null}}, "ground_state": {"method": "r²SCAN", "program": "our DFT code", "energy_above_hull_meV_per_atom": 0, "magnetic_order": "none"}, "notes_on_the_results": {"notes": ["Aligned by the mean electrostatic potential, HSE06's valence-band top lies 0.77 eV below r²SCAN's, and its conduction-band bottom 0.62 eV above r²SCAN's, whose gap is 3.67 eV with the supercell's settings. Unless it is said below, a deep level stays put while those edges move, so its depth changes by that edge's shift.", "The level (−2/−4) takes more than one electron at once (negative U), and there the charge −3 lies 0.29 eV higher.", "At a charge of −4, its 4 nearest O (at first 1.73 to 2.09 Å away) move by up to 0.3 Å outwards. At a charge of −2, one Mg atom nearby moves 1.9 Å towards the site, and then has 5 O at 1.90 to 2.19 Å, and two O have formed a bond of 1.49 Å. At a charge of −1, with one unpaired electron and 70% of the atoms' spin on one O, one O atom nearby moves 1.7 Å, and then has 1 O at 1.36 Å. At a charge of +1, with one unpaired electron and 76% of the atoms' spin on two O, one O atom nearby moves 3.3 Å, into the empty site, and then has 2 O at 1.35 to 1.55 Å. At a charge of +3, with one unpaired electron and 91% of the atoms' spin on two O, one O atom nearby moves 2.4 Å, into the empty site, and then has 2 O at 1.40 to 1.58 Å, and 4 atoms have between them formed 3 O–O bonds of 1.25 to 1.58 Å.", "At a charge of 0 it or the atoms near it can rearrange, but the best such structure that was found misses being stable by 0.29 eV where it comes nearest: one O atom nearby moves 2.8 Å, into the empty site, and then has 2 O at 1.44 to 1.71 Å.", "At a charge of −1 the defect can capture an electron from the conduction-band bottom, which frees 2.54 eV. The atoms then rearrange, by 13.6 amu^½ Å in mass-weighted distance, and give 2.50 eV to phonons, so the emission peaks at 0.05 eV. Of that relaxation, 0.41 eV is the correction for the cell's size, mostly for the ions' polarisation beyond it. The motion and its forces are only those within the cell. An atom moves by 1.5 Å or more, so that distance is too long if a like site lies nearer. By the forces that set off that motion, the phonons' mean energy is 37 meV, and so the Huang–Rhys factor is 68. That makes the band 0.71 eV wide at half its height in the cold, and 0.91 eV at 300 K. The two states' parabolas cross 0.00 eV up, which is the classical barrier to capture without light. Any error in HSE06's gap passes into these energies. One pair of parabolas doesn't describe so long a move, so the phonons' energy, the Huang–Rhys factor and the barrier can't be trusted. By these energies so much of what the capture frees goes to phonons that it would hardly give light, so its peak and width are only for information. The electron is taken from its band's edge, though by this method it first traps itself in this crystal, by 0.78 eV, which would lower the zero-phonon line by as much. In our tests in GaN, this method's emission peaks were 0.15 to 0.9 eV too low.", "At a charge of 0 at least one starting structure didn't settle, or rearranged the whole cell, and is left out. At a charge of −2 or above, the vacancy's holes can bond the anions around it in many ways. So further starting structures brought those anions together, or moved one towards the empty site. The most promising new structures, if any, were also relaxed in r²SCAN, and count where it finds them clearly lower. A still lower one isn't ruled out.", "The closed shell at a charge of +2 came out unstable beside a stable open one, from whose structure it wasn't started. So a lower form or spin of it may have been missed, and its energy and levels aren't settled. The closed shell at a charge of 0 came out unstable beside a stable open one, from whose structure it wasn't started. So a lower form or spin of it may have been missed, and its energy and levels aren't settled. That charge may be the lowest in mid-gap, so the energy there isn't settled. With the Fermi level at the conduction-band bottom, Mg on Ti's site and a distant vacancy of Mg together cost 3.5 eV less, so there this vacancy may turn into such a pair.", "These numbers aren't settled, and are only for information. The charges that came out stable are +3, +1, −1, −2 and −4. With the Fermi level at the valence-band top, the formation energy came out at 4.12 eV at a charge of +2 and 7.27 eV at 0. Counted from the valence-band top, the runs put the level (+3/+1) at 1.00 eV and the level (+1/−1) at 2.11 eV. In mid-gap the formation energy came out at 6.55 eV.", "O₂ is taken as no richer than at 1000 K and 1 bar, and all else is at 0 K. With the Fermi level less than 0.69 eV below the conduction-band bottom its energy is below zero, so it would form until it had pushed the Fermi level back.", "The size correction reaches 3.1 eV, so the energy at a charge of −3 and −4 is less sure. Its structure at a charge of +2 isn't described here, and may differ by bonds that are broken or made. Only the nearest neighbours are listed, so longer bonds may be left out. In such a compound of Ti, HSE06's gap may be too wide as well as too narrow, and the levels' depths err with it. The edges' error also passes into the formation energies of charged states, and of those with a shallow or localised carrier."]}, "run_times": {"this_property": ["Our DFT code, r²SCAN single point (30 atoms, 36 k-points): 15 s on 4 vCPUs (AMD EPYC).", "Our DFT code, HSE06 single point with band energies (30 atoms, 20 k-points, bands at 3 k-points): 1.8 min on 16 vCPUs (AMD EPYC).", "Our DFT code, r²SCAN single point with band energies (30 atoms, 64 k-points, bands at 4 k-points): 7 s on 16 vCPUs (AMD EPYC).", "Our DFT code, r²SCAN DFPT Γ-point phonons, permittivity and Born charges with their ground state (30 atoms, 36 k-points, further k-points of its own for the field's response): 82 s on 16 vCPUs (AMD EPYC).", "pydefect, finite-size charge corrections, 90 runs: 2 to 4 s each on 4 vCPUs, summing to 3.5 min.", "Its runs, timed or not, include those on the perfect crystal, and any on an element, but not those behind its hull of competing phases."]}}